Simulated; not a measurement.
{"formula": "ScZr2InB", "space_group": "P4/mmm", "property": "relaxed structure and formation energy", "method": {"name": "r²SCAN", "program": "dft", "known_error": "On alloys and other crystals with few anions or none in our tests, it missed measured formation enthalpies by 0.05 eV per atom and volumes by 1.5% on average. Its competing phases and elements may have used any of our builds. Put on one zero, their energies agreed within 0.13 meV per atom in nine of ten, but about one magnetic run in fifty ended in another state."}, "notes": ["A learned potential took the relaxation's first steps, and DFT finished it. No distortion of lower symmetry was looked for, except any that an order of spins or orbitals brings, so the crystal may be unstable against one.", "The hull is built from a list of measured and predicted phases of these elements, in the same method. Most of those were relaxed by a learned potential and then loosely by DFT, which in a few left the potential's cell as it was.", "In our tests the cohesive energies of 22 transition metals missed by 0.4 eV per atom on average, and a compound carries its elements' errors in proportion.", "The states at the Fermi level are averaged over about 0.1 eV.", "Our list of phases has no other structure of this formula, so none was compared."], "structure": {"cell": {"a": 4.668, "c": 4.631}, "sites": [["Sc", "1a", 0, 0, 0], ["Zr", "2e", 0, 0.5, 0.5], ["In", "1c", 0.5, 0.5, 0], ["B", "1b", 0, 0, 0.5]], "relaxed_in": "r²SCAN", "before_relaxation": {"source": "a calculated one from the Alexandria database", "space_group": "P4/mmm", "cell": {"a": 4.685, "c": 4.639}, "sites": [["Sc", "1a", 0, 0, 0], ["Zr", "2e", 0, 0.5, 0.5], ["In", "1c", 0.5, 0.5, 0], ["B", "1b", 0, 0, 0.5]]}}, "values": {"formation_energy_eV_per_atom": -0.523, "energy_above_hull_meV_per_atom": 58, "cohesive_energy_eV_per_atom": 5.32, "band_gap_eV": 0.0, "states_at_fermi_level_per_eV_per_atom": 0.49, "unenhanced_sommerfeld_coefficient_mJ_per_K2_per_mol_of_atoms": 1.16, "density_g_per_cm3": 5.81, "volume_Å3_per_atom": 20.19, "magnetic_order": "none", "dimensions_of_bonding": 3, "is_polar": false, "nearest_neighbours_Å": {"Sc–B": 2.32, "Zr–B": 2.33, "Zr–In": 3.29}, "neighbours": {"Sc": "2 B at 2.32 Å (180° apart), 8 Zr at 3.29 Å and 4 In at 3.30 Å", "Zr": "2 B at 2.33 Å (180° apart), 4 Sc at 3.29 Å, 4 In at 3.29 Å and 4 Zr at 3.30 Å", "In": "8 Zr at 3.29 Å and 4 Sc at 3.30 Å [cuboctahedron]", "B": "2 Sc at 2.32 Å and 4 Zr at 2.33 Å [BSc₂Zr₄ octahedron]"}, "lowest_mixture_of_other_formulas": [{"formula": "Zr3In", "space_group": "Pm-3m", "share_of_atoms": 0.4, "formation_energy_eV_per_atom": -0.298, "structure_is_from": "the Materials Project"}, {"formula": "ZrB2", "space_group": "P6/mmm", "share_of_atoms": 0.3, "formation_energy_eV_per_atom": -1.063, "structure_is_from": "the Materials Project"}, {"formula": "Sc2In", "space_group": "P6_3/mmc", "share_of_atoms": 0.3, "formation_energy_eV_per_atom": -0.477, "structure_is_from": "the Materials Project"}], "energy_above_that_mixture_meV_per_atom": 58}, "notes_on_the_results": {"notes": ["The formation energy is relative to hcp Sc (ferromagnetic in r²SCAN, unlike the real metal; the moments lower that metal by about 40 meV per Sc atom), ω-Zr (lower in r²SCAN than its usual form), tetragonal In and α-rhombohedral B.", "No lower state came from starting with parallel or opposed spins."]}, "run_times": {"relaxation_and_ground_state": ["The learned potential PET-MAD, first guess at the structure, which DFT may not use (5 atoms): 12 s on 4 vCPUs (AMD EPYC).", "r²SCAN single point, 13 runs: from 6 s (5 atoms, 320 k-points, light settings) to 24 s (10 atoms, 160 k-points, spin-polarised, light settings) on 4 vCPUs (Intel Xeon), summing to 2.8 min.", "r²SCAN relaxation (5 atoms, 360 k-points, 5 steps): 11 s on 4 vCPUs (Intel Xeon).", "r²SCAN single point with band energies (5 atoms, 432 k-points, bands at 209 k-points): 14 s on 4 vCPUs (Intel Xeon).", "Together these used 14 vCPU-minutes."]}}